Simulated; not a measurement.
{"formula": "Sr3GeN3", "space_group": "R-3", "property": "Seebeck coefficient against doping and temperature", "of": {"carriers": "electrons"}, "method": {"name": "Boltzmann equation at a constant relaxation time, on HSE06's bands with spin–orbit coupling, as our own script fitted them to its levels and r²SCAN's", "program": "The DFT code and BoltzTraP2 26.3.1", "known_error": "In our tests on 16 doped crystals with gaps under 1 eV in r²SCAN, it missed 66 measured coefficients by 20 μV/K in the median, and nine in ten by under 70."}, "notes": ["BoltzTraP2 interpolated the bands from 224 k-points that symmetry leaves distinct, and misses further points near the edges by about 1 meV.", "Each mass is that of one parabolic band with as many electrons and the same conductivity or Seebeck coefficient. Those are of the electrons alone, and count the undoped crystal's own among them.", "The values without an axis are for grains of all orientations side by side.", "While one sign of carrier conducts, the coefficient depends on how the relaxation time changes with energy, and not on its length. The second set of values has scattering in proportion to the density of states, which in doped crystals missed measurements by more, nearly always falling short, and sometimes had the wrong sign.", "The highest power factor is sought among the dopings of 10¹⁷ to 10²¹ per cm³ that give the coefficient the carriers' own sign, and leave the Fermi level within 0.5 eV of the gap.", "Doping only moves the Fermi level in the static crystal's bands, which is crude at 10²¹ per cm³. Phonon drag and polarons are left out, and whether the crystal can be so doped or so heated isn't calculated."], "caution": "Some of these results are doubtful; see the notes after them.", "values": {"net_doping_per_cm3": [1e+18, 1e+19, 1e+20, 1e+21], "seebeck_coefficient_microvolt_per_K": {"300 K": [-479, -284, -111, -24], "600 K": [-562, -368, -180, -49], "900 K": [-247, -402, -226, -71]}, "seebeck_coefficient_with_scattering_by_density_of_states_microvolt_per_K": {"300 K": [-432, -240, -80, 2], "600 K": [-518, -322, -138, 1], "900 K": [-418, -363, -176, -10]}, "seebeck_coefficient_by_axis_microvolt_per_K": {"a": {"300 K": [-477, -281, -108, -20], "600 K": [-560, -364, -175, -39], "900 K": [-391, -403, -218, -56]}, "c": {"300 K": [-488, -292, -121, -32], "600 K": [-569, -384, -196, -70], "900 K": [29, -398, -249, -101]}}, "conductivity_over_relaxation_time_1e18_per_ohm_m_s": {"300 K": [0.033, 0.33, 3.2, 26], "600 K": [0.032, 0.32, 3.1, 24], "900 K": [0.079, 0.31, 2.9, 22]}, "conductivity_over_relaxation_time_by_axis_1e18_per_ohm_m_s": {"a": {"300 K": [0.04, 0.39, 3.8, 27], "600 K": [0.038, 0.37, 3.6, 25], "900 K": [0.078, 0.35, 3.3, 22]}, "c": {"300 K": [0.02, 0.2, 2.1, 23], "600 K": [0.021, 0.21, 2.2, 22], "900 K": [0.082, 0.23, 2.2, 21]}}, "undoped_seebeck_coefficient_microvolt_per_K": {"600 K": -83, "900 K": -88}, "undoped_seebeck_coefficient_with_scattering_by_density_of_states_microvolt_per_K": {"600 K": -508, "900 K": -371}, "undoped_seebeck_coefficient_by_axis_microvolt_per_K": {"a": {"600 K": -413, "900 K": -297}, "c": {"600 K": 384, "900 K": 218}}, "undoped_conductivity_over_relaxation_time_1e18_per_ohm_m_s": {"600 K": 0.0031, "900 K": 0.07}, "undoped_conductivity_over_relaxation_time_by_axis_1e18_per_ohm_m_s": {"a": {"600 K": 0.0027, "900 K": 0.062}, "c": {"600 K": 0.0039, "900 K": 0.085}}, "undoped_carriers_of_each_sign_per_cm3": {"600 K": 5.7e+16, "900 K": 1.4e+18}, "fermi_level_above_the_conduction_band_bottom_eV": {"300 K": [-0.08, -0.02, 0.08, 0.38], "600 K": [-0.21, -0.09, 0.05, 0.36], "900 K": [-0.32, -0.19, 0.01, 0.33]}, "conductivity_mass_in_electron_masses": {"300 K": [0.86, 0.86, 0.87, 1.1], "600 K": [0.88, 0.88, 0.9, 1.2], "900 K": [0.94, 0.94, 0.96, 1.3]}, "seebeck_mass_in_electron_masses": {"300 K": [0.89, 0.89, 0.88, 0.79], "600 K": [0.88, 0.88, 0.87, 0.82], "900 K": [0.86, 0.86, 0.86, 0.81]}, "highest_power_factor_over_relaxation_time_1e10_W_per_m_K2_s": {"300 K": 4.1, "600 K": 11, "900 K": 17}, "doping_at_that_power_factor_per_cm3": {"300 K": 7e+19, "600 K": 2e+20, "900 K": 3e+20}, "seebeck_coefficient_at_that_power_factor_microvolt_per_K": {"300 K": -133, "600 K": -144, "900 K": -155}, "gap_of_these_bands_eV": 0.79}, "structure": {"cell": {"a": 9.677, "c": 9.803}, "sites": [["Sr", "18f", 0.0504, 0.2801, 0.1723], ["Ge", "6c", 0, 0, 0.3698], ["N", "18f", 0.0408, 0.2051, 0.6927]], "relaxed_in": "r²SCAN", "starting_structure": "a calculated one from the Open Quantum Materials Database"}, "ground_state": {"method": "r²SCAN", "program": "dft", "energy_above_hull_meV_per_atom": 0, "magnetic_order": "none"}, "notes_on_the_results": {"notes": ["The bands are r²SCAN's, corrected by a fit to HSE06's own levels at 36 k-points. Near the edges the fit misses a point that is left out of it by about 1 meV, on average.", "The bands have a gap of 0.79 eV, against a gap of 0.43 eV in r²SCAN with spin–orbit coupling.", "Within 0.3 eV of their bottom, the conduction bands have minima at Γ (one valley).", "The undoped crystal's own electrons and holes change the coefficient by 10 μV/K or more up to 10¹⁹ per cm³ at 900 K, and the second set's often at heavier doping and lower temperature too. Those values hang on the gap, and on giving electrons and holes the same relaxation time.", "The undoped values hang on the gap, and the coefficient above all on the assumption that electrons and holes have the same relaxation time. At 600 K they hold only for a perfect crystal, since a real one's defects can outnumber so few carriers. At 300 K the gap is too wide for the sums to give them.", "The remaining notes are on the crystal's structure and ground state.", "In r²SCAN, a gap as narrow as this crystal's is often half the real one, or less."]}, "run_times": {"this_property": ["r²SCAN+SOC single point with band energies, 6 runs (14 atoms, 81 k-points): from 8 s (bands at 6 k-points) to 30 s (bands at 73 k-points) on 16 vCPUs (AMD EPYC), summing to 1.9 min.", "Gaussian-process model of a hybrid's correction to the bands, 3 runs: 1 s each on 4 vCPUs (AMD EPYC), summing to 3 s.", "HSE06+SOC single point with band energies, 3 runs (14 atoms, 3×3×3 k-mesh, light settings): from 2.0 min (bands at 9 k-points) to 3.2 min (bands at 12 k-points) on 16 vCPUs (AMD EPYC), summing to 7.3 min.", "BoltzTraP2, band interpolation and Boltzmann transport (14 atoms, 3 bands, 224 irreducible k-points): 3 s on 4 vCPUs (AMD EPYC).", "BoltzTraP2, band interpolation and search for valleys (14 atoms, 3 bands, 224 irreducible k-points): 2 s on 4 vCPUs (AMD EPYC).", "Together these used 2.5 vCPU-hours."]}}